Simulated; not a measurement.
{"formula": "CaAgSi", "space_group": "Imm2", "property": "relaxed structure and formation energy", "method": {"name": "r²SCAN", "program": "our DFT code", "known_error": "On alloys and other crystals with few anions or none in our tests, it missed measured formation enthalpies by 0.05 eV per atom and volumes by 1.5% on average. Its competing phases and elements may have used one too. Put on one zero, their energies agreed within 0.13 meV per atom in nine of ten, but about one magnetic run in fifty ended in another state."}, "notes": ["A learned potential took the relaxation's first steps, and DFT finished it. No distortion of lower symmetry was looked for, except any that an order of spins or orbitals brings, so the crystal may be unstable against one.", "The hull is built from a list of measured and predicted phases of these elements, in the same method. Most of those were relaxed by a learned potential and then loosely by DFT, which in a few left the potential's cell as it was.", "In our tests the cohesive energies of 22 transition metals missed by 0.4 eV per atom on average, and a compound carries its elements' errors in proportion.", "The states at the Fermi level are averaged over about 0.1 eV.", "A label such as Ca1 counts that element's sites, in the structure's order.", "The formation energy is relative to fcc Ca, fcc Ag and diamond Si."], "structure": {"cell": {"a": 4.536, "b": 6.973, "c": 7.788}, "sites": [["Ca", "2a", 0, 0, 0], ["Ca", "2b", 0, 0.5, 0.0693], ["Ag", "4d", 0, 0.2204, 0.3716], ["Si", "4d", 0, 0.3179, 0.7036]], "relaxed_in": "r²SCAN", "before_relaxation": {"source": "a calculated one from the Open Quantum Materials Database", "space_group": "Imm2", "cell": {"a": 4.537, "b": 6.999, "c": 7.784}, "sites": [["Ca", "2a", 0, 0, 0], ["Ca", "2b", 0, 0.5, 0.0714], ["Ag", "4d", 0, 0.2199, 0.3739], ["Si", "4d", 0, 0.3186, 0.7052]]}}, "values": {"formation_energy_eV_per_atom": -0.44, "energy_above_hull_meV_per_atom": 1, "cohesive_energy_eV_per_atom": 3.65, "band_gap_eV": 0.0, "states_at_fermi_level_per_eV_per_atom": 0.26, "unenhanced_sommerfeld_coefficient_mJ_per_K2_per_mol_of_atoms": 0.61, "density_g_per_cm3": 4.75, "volume_Å3_per_atom": 20.53, "magnetic_order": "none", "dimensions_of_bonding": 3, "is_polar": true, "nearest_neighbours_Å": {"Si–Si": 2.54, "Ag–Si": 2.63, "Ca–Si": 3.04, "Ca–Ag": 3.06}, "neighbours": {"Ca1": "6 Si (4 at 3.04 and 2 at 3.20 Å), 6 Ag (4 at 3.15 and 2 at 3.28 Å) and 2 Ca at 3.53 Å", "Ca2": "6 Ag (2 at 3.06 and 4 at 3.14 Å), 6 Si (2 at 3.12 and 4 at 3.34 Å) and 2 Ca at 3.53 Å", "Ag": "3 Si (2 at 2.63 and 1 at 2.67 Å), 6 Ca at 3.06 to 3.28 Å and 1 Ag at 3.07 Å", "Si": "1 Si at 2.54 Å, 3 Ag (2 at 2.63 and 1 at 2.67 Å) and 6 Ca at 3.04 to 3.34 Å"}, "lowest_mixture_of_other_formulas": [{"formula": "Ca2AgSi3", "space_group": "Fmmm", "share_of_atoms": 0.381, "formation_energy_eV_per_atom": -0.516, "structure_is_from": "the Materials Project"}, {"formula": "Ca3AgSi3", "space_group": "C2/m", "share_of_atoms": 0.333, "formation_energy_eV_per_atom": -0.544, "structure_is_by_analogy": true}, {"formula": "Ca2Ag7", "space_group": "Cmcm", "share_of_atoms": 0.286, "formation_energy_eV_per_atom": -0.218, "structure_is_from": "the Materials Project"}], "energy_above_that_mixture_meV_per_atom": 1}, "notes_on_the_results": {"notes": ["Only estimates put some other structures of this formula higher, so one may still be lower. They rest partly on a stored DFT result in VASP's r²SCAN, shifted by a fit to the scale of our DFT code's r²SCAN, and partly on a structure that a learned potential relaxed, and DFT didn't. The nearest is in space group P-6m2, and is estimated to lie about 20 meV per atom higher.", "The relaxed crystal is itself among the listed phases, one from OQMD.", "No lower state came from starting with parallel spins.", "Its electrons could fill whole bands, but these overlap the next by at least 1.67 eV."]}, "run_times": {"relaxation_and_ground_state": ["The learned potential PET-MAD, first guess at the structure, which DFT may not use (6 atoms): 10 s on 4 vCPUs (Intel Xeon).", "Our DFT code, r²SCAN single point, 5 runs (6 atoms): from 12 s (75 k-points, spin-polarised) to 25 s (288 k-points, spin-polarised, light settings) on 4 vCPUs (AMD EPYC), summing to 94 s.", "Our DFT code, r²SCAN relaxation (6 atoms, 320 k-points, 4 steps): 21 s on 4 vCPUs (AMD EPYC).", "Our DFT code, r²SCAN single point with band energies (6 atoms, 360 k-points, bands at 317 k-points): 13 s on 16 vCPUs (AMD EPYC).", "Together these used 12 vCPU-minutes."]}}